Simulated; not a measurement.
{"formula": "BaRu4Sn6", "space_group": "I-42m", "property": "plasma frequency and Fermi velocity", "method": {"name": "r²SCAN", "program": "The DFT code and BoltzTraP2 26.3.1", "known_error": "In our tests on 28 metals, its plasma frequencies missed the measured ones by 13% in the median and were mostly too high, most of all in the magnets Fe and FeSn, at 1.7 and 2.6 times the measured."}, "notes": ["BoltzTraP2 interpolated the bands from 550 irreducible k-points. The sums over the Fermi surface are at 300 K, without spin–orbit coupling. The plasma frequency is Drude's, unscreened. All electrons are taken to have one mean free path λ, which isn't calculated. Correlations that make electrons heavier are left out."], "structure": {"cell": {"a": 7.02, "c": 9.812}, "sites": [["Ba", "2a", 0, 0, 0], ["Ru", "8i", 0.1594, 0.1594, 0.4152], ["Sn", "4c", 0, 0.5, 0], ["Sn", "8i", 0.1849, 0.1849, 0.7031]], "relaxed_in": "r²SCAN", "starting_structure": "a calculated one, made by putting other elements into a structure from the Materials Project or the Crystallography Open Database and relaxing it with the learned potential PET-OMat"}, "values": {"plasma_frequency_eV": 1.05, "rms_fermi_velocity_1e5_m_per_s": 1.39, "resistivity_times_mean_free_path_1e-16_ohm_m2": 69.8, "lowest_plasma_frequency_eV": 0.9, "highest_plasma_frequency_eV": 1.31, "resistivity_times_mean_free_path_along_best_axis_1e-16_ohm_m2": 47.0, "resistivity_times_mean_free_path_along_worst_axis_1e-16_ohm_m2": 92.1}, "ground_state": {"method": "r²SCAN", "program": "dft", "energy_above_hull_meV_per_atom": 38, "magnetic_order": "none"}, "notes_on_the_results": {"notes": ["The plasma frequency is 0.90 eV in the ab plane and 1.31 along c, with a root mean square of 1.05. On their own k-mesh, these sums have 0.48 states per eV and atom at the Fermi level.", "The resistivity times λ is 92.1 × 10⁻¹⁶ Ω m² in the ab plane and 47.0 along c, with a harmonic mean of 69.8."]}, "run_times": {"this_property": ["r²SCAN single point with band energies (11 atoms, 192 k-points, bands at 40 k-points): 32 s on 4 vCPUs (AMD EPYC).", "r²SCAN single point with band energies, 6 runs (11 atoms, 192 k-points): from 11 s (bands at 102 k-points) to 53 s (bands at 550 k-points) on 16 vCPUs (AMD EPYC), summing to 3.6 min.", "BoltzTraP2, band interpolation and Boltzmann transport, 4 runs (11 atoms, 5 bands): from 3 s (102 irreducible k-points) to 5 s (550 irreducible k-points) on 4 vCPUs (AMD EPYC), summing to 16 s.", "Together these used 61 vCPU-minutes."]}}